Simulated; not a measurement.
{"formula": "ScNbCo2Bi2", "space_group": "Pmn2_1", "property": "spin–orbit splittings at the band edges", "method": {"name": "r²SCAN with spin–orbit coupling", "program": "dft", "known_error": "In our tests on 11 semiconductors with no atom heavier than tellurium, r²SCAN's split-off energies were typically 5% under the measured ones (in Carrier and Wei, arXiv:cond-mat/0403409), while its gaps are usually too narrow, and its spin splittings have had only one test against measurement (Sakano et al., arXiv:1205.3005)."}, "notes": ["The bands, and so the gap, were made self-consistent with spin–orbit coupling, with no atom moved.", "Coordinates of k are in the reciprocal axes of the conventional cell.", "The remaining notes are on the crystal's structure and ground state.", "r²SCAN puts the magnetic metals Cr, Fe and Co too low in energy beside many of their compounds, so one that has been made can seem unstable, most of all where that element is among its competing phases."], "caution": "Some of these results are doubtful; see the notes after them.", "values": {"r²SCAN_gap_without_the_coupling_eV": 0.86, "r²SCAN_gap_with_the_coupling_eV": 0.85, "valence_top_at": "near k = (0.02, 0, 0)", "conduction_bottom_at": "near k = (0.5, 0, 0.04)", "valence_spin_splitting_meV": 19, "valence_spin_splitting_coefficient_α_eV_Å": 0.42, "conduction_spin_splitting_meV": 9, "conduction_spin_splitting_coefficient_α_eV_Å": 0.21}, "structure": {"cell": {"a": 4.323, "b": 8.624, "c": 6.109}, "sites": [["Sc", "2a", 0, 0.1251, 0], ["Nb", "2a", 0, 0.6251, 0.0271], ["Co", "2a", 0, 0.3864, 0.2817], ["Co", "2a", 0, 0.8574, 0.2451], ["Bi", "2a", 0, 0.1213, 0.5], ["Bi", "2a", 0, 0.6283, 0.5297]], "relaxed_in": "r²SCAN", "starting_structure": "a calculated one from the Open Quantum Materials Database"}, "ground_state": {"method": "r²SCAN", "program": "dft", "energy_above_hull_meV_per_atom": 57, "magnetic_order": "none"}, "notes_on_the_results": {"notes": ["In so narrow a gap the coupling may have inverted the bands, which this calculation doesn't check.", "Without the coupling, neither edge is a threefold level that lies clear of the other bands, so no split-off energy is given.", "Spins at the valence edge: the band's two branches lie 19 meV apart. The edge lies 0.023 Å⁻¹ from Γ, where time reversal makes them meet, and 4.3 meV higher than the band there. Near Γ they part by 2αk, with a linear coefficient α of 0.42 eV Å along [1 0 0] and next to nothing across it. The spins keep mostly to one axis, along [0 1 0]. Their component along it makes up 100% of their squared length, with each direction of k weighted by its splitting squared. Rashba's pattern makes up 45% of the spins' squared length, with the same weights.", "Spins at the conduction edge: the band's two branches lie 9.0 meV apart. The edge lies 0.043 Å⁻¹ from the zone-boundary point k = (0.5, 0, 0), where time reversal makes them meet, and 1.9 meV lower than the band there. Near that point they part by 2αk, with a linear coefficient α of 0.21 eV Å along [0 0 1], 0.12 along [1 0 0], and next to nothing at right angles to both. The spins keep mostly to one axis, along [0 1 0]. Their component along it makes up 100% of their squared length, with each direction of k weighted by its splitting squared. But the spin–orbit field that splits the branches keeps less to one axis than the spins do, since they follow it more fully along some axes than along others. The field's share, which is the largest α² over the sum of α² along α's three principal axes, is 73%, and counts as the overall share. Rashba's pattern makes up 50% of the spins' squared length, with the same weights.", "The remaining notes are on the crystal's structure and ground state.", "Spin–orbit coupling narrows the gap in r²SCAN little, if at all. In our tests on such compounds of Pb, Bi or Po, that gap was typically 20 to 30% narrower than HSE06's, which may itself be too wide."]}, "run_times": {"this_property": ["r²SCAN+SOC single point with band energies (12 atoms, 80 k-points, with a search for the band edges over many further k-points): 1.9 min on 16 vCPUs (AMD EPYC)."]}}